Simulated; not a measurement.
{"formula": "KH2PO4", "space_group": "P-1", "property": "elastic stiffness", "method": {"name": "r²SCAN, from the stresses under strains of about 1% with the atoms relaxed, at 0 K", "program": "dft", "known_error": "In our tests of r²SCAN on semiconductors and insulators without moments, the bulk modulus was typically 6% from the measured one (167 crystals), and the shear modulus 4%, mostly too high (57)."}, "notes": ["The constants are the independent ones, in Voigt's notation, with x along a and y in the plane of a and b.", "The first three moduli are a polycrystal's, as Hill's means of Reuss's and Voigt's bounds, and they give the sound speeds and the Debye temperature. The hydrostatic bulk modulus is a single crystal's, in the limit of zero pressure. The minimum conductivity is Cahill's estimate of what vibrations alone would carry in the same solid fully disordered, at high temperature, and isn't the crystal's.", "An elastically stable crystal can still have unstable vibrations.", "The remaining notes are on the crystal's structure and ground state.", "The gap in r²SCAN is typically 20 to 30% too narrow, by our tests."], "values": {"bulk_modulus_GPa": 28.6, "shear_modulus_GPa": 15.0, "young_modulus_GPa": 38.2, "poisson_ratio": 0.28, "elastically_stable": true, "elastic_constants_GPa": {"C11": 43.5, "C12": 14.9, "C13": 17.3, "C22": 52.8, "C23": 19.5, "C33": 71.3, "C44": 11.5, "C55": 14.8, "C66": 14.3, "C14": -1.7, "C15": -0.9, "C16": 5.0, "C24": 1.9, "C25": 0.0, "C26": 7.4, "C34": 3.3, "C35": 2.8, "C36": -1.5, "C45": -0.8, "C46": -1.2, "C56": -0.1}, "density_g_per_cm3": 2.33, "hydrostatic_bulk_modulus_GPa": 27.0, "bulk_modulus_bounds_GPa": [27.0, 30.1], "shear_modulus_bounds_GPa": [14.1, 15.8], "universal_anisotropy_index": 0.74, "bulk_over_shear_modulus": 1.91, "young_moduli_along_x_y_z_GPa": [35.4, 41.4, 57.1], "linear_compressibilities_along_x_y_z_per_TPa": [17.3, 13.8, 5.95], "longitudinal_sound_speed_km_per_s": 4.57, "transverse_sound_speed_km_per_s": 2.54, "mean_sound_speed_km_per_s": 2.82, "debye_temperature_K": 366, "minimum_lattice_thermal_conductivity_W_per_m_K": 1.0}, "measured": ["Measured on KH2PO4 (I-42d): Debye temperature 237 K (from elastic constants).", "Measured on KH2PO4 (I-42d): Poisson's ratio 0.23 (single crystal).", "Measured on KH2PO4 (tetragonal, I-42d): bulk modulus 27 GPa (298 K, Reuss value from single-crystal elastic constants).", "Measured on KH2PO4 (tetragonal, I-42d): bulk modulus 26.7 GPa (single crystal, 293 K, Reuss value from single-crystal elastic constants).", "Measured on KH2PO4 (tetragonal, I-42d): density 2.338 g/cm³ (single crystal).", "Measured on KH2PO4 (tetragonal, I-42d): density 2.338 g/cm³ (specific gravity).", "Measured on KH2PO4 (phase not stated): density 2338 kg/m³, or 2.338 g/cm³ (single crystal, tetragonal -42m).", "Measured on KH2PO4 (I-42d): longitudinal speed of sound 5.5 km/s."], "structure": {"cell": {"a": 7.127, "b": 7.342, "c": 7.441, "alpha": 88.03, "beta": 86.87, "gamma": 87.86}, "sites": [["K", "2i", 0.0704, 0.3204, 0.6922], ["K", "2i", 0.3576, 0.252, 0.2044], ["H", "1a", 0, 0, 0], ["H", "1h", 0.5, 0.5, 0.5], ["H", "2i", 0.2715, 0.6287, 0.0058], ["H", "2i", 0.2812, 0.9161, 0.5165], ["H", "2i", 0.3535, 0.066, 0.7987], ["P", "2i", 0.1153, 0.7762, 0.7939], ["P", "2i", 0.4263, 0.7464, 0.3036], ["O", "2i", 0.0072, 0.6909, 0.6539], ["O", "2i", 0.0108, 0.1545, 0.0449], ["O", "2i", 0.239, 0.9311, 0.7147], ["O", "2i", 0.2529, 0.6201, 0.8735], ["O", "2i", 0.3052, 0.6192, 0.2126], ["O", "2i", 0.3111, 0.9159, 0.3796], ["O", "2i", 0.4324, 0.1684, 0.8433], ["O", "2i", 0.4635, 0.3455, 0.5441]], "relaxed_in": "r²SCAN", "starting_structure": "a calculated one from the Materials Project"}, "ground_state": {"method": "r²SCAN", "program": "dft", "energy_above_hull_meV_per_atom": 7, "magnetic_order": "none"}, "notes_on_the_results": {"notes": ["The remaining notes are on the crystal's structure and ground state.", "The crystal lies 7 meV per atom above another structure of this formula, a measured one (COD 1008175) in space group Fdd2."]}, "run_times": {"this_property": ["r²SCAN relaxation in a fixed cell for the elastic constants, 13 runs (32 atoms, 48 k-points): from 11 s (2 steps) to 34 s (8 steps) on 16 vCPUs (AMD EPYC), summing to 5.9 min."]}}